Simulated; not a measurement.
{"formula": "LaIr2", "space_group": "Fd-3m", "property": "electron–phonon coupling and superconductivity", "method": {"name": "Harmonic phonons and their coupling to the electrons by linear response in PBEsol, with spin–orbit coupling, and then the isotropic Eliashberg equations, with an assumed μ* of 0.13, the conventional value (arXiv:cond-mat/9604124), which we take at the phonons' root mean square energy", "program": "dft", "known_error": "In our tests on 11 heavy superconductors it gave 0.4 to 3.4 times the measured transition temperatures, and typically 0.8 times."}, "notes": ["The mesh of phonons stands for a supercell 13 Å wide. The electrons' smearing of 0.4 eV, with which the phonons were calculated, can hide a weak charge-density wave. For the sums over the Fermi surface, the phonons and their coupling were interpolated onto a much denser mesh.", "Our own script gets the gap at 0 K, which is Δ and not 2Δ, from the isotropic transition by Mitrović's fit, the coherence length from that gap, and the penetration depth from λ and the plasma energy, as means over directions for a crystal without defects.", "It's in PBEsol since the DFT code's linear response in r²SCAN doesn't take spin–orbit coupling."], "caution": "Some of these results are doubtful; see the notes after them.", "structure": {"origin_choice": 2, "cell": {"a": 7.702}, "sites": [["La", "8a", 0.125, 0.125, 0.125], ["Ir", "16d", 0.5, 0.5, 0.5]], "relaxed_in": "r²SCAN", "starting_structure": "a measured one from the Crystallography Open Database"}, "values": {"electron_phonon_coupling_lambda": 0.47, "lambda_by_the_element_that_moves": {"La": 0.13, "Ir": 0.34}, "three_lowest_branches_share_of_lambda_percent": 22, "most_strongly_coupled_share_of_the_zone_that_gives_half_of_lambda_percent": 42, "superconducting_temperature_K": 0.61, "superconducting_temperature_at_other_mu_star_K": {"0.10": 1.1, "0.16": 0.28}, "superconducting_temperature_anisotropic_K": 0.74, "superconducting_temperature_by_mcmillans_formula_K": 0.68, "superconducting_temperature_by_allen_and_dynes_formula_K": 0.69, "superconducting_gap_meV": 0.093, "london_penetration_depth_nm": 110, "coherence_length_nm": 370, "sommerfeld_coefficient_with_phonon_enhancement_mJ_per_K2_per_mol_of_formula_units": 6.4, "states_of_both_spins_at_fermi_level_per_eV_per_atom": 0.61, "plasma_energy_eV": 2.3, "root_mean_square_fermi_speed_1e6_m_per_s": 0.24, "coupling_weighted_logarithmic_mean_phonon_energy_meV": 11, "coupling_weighted_root_mean_square_phonon_energy_meV": 12, "lambda_times_mean_square_phonon_energy_meV2": 72, "phonon_energy_below_which_half_of_lambda_lies_meV": 10, "highest_phonon_energy_meV": 25}, "measured": ["Measured: superconducting temperature 0.48 K."], "ground_state": {"method": "r²SCAN", "program": "dft", "energy_above_hull_meV_per_atom": 0, "magnetic_order": "none"}, "notes_on_the_results": {"notes": ["The values aren't for the structure given, but for the one to which it relaxes again in PBEsol without spin–orbit coupling, where its volume is 2.5% smaller.", "The anisotropic transition temperature is from equations that let the gap vary over the Fermi surface, and follow the density of states away from the Fermi level. At a quarter of that temperature, the middle 90% of the states at the Fermi level have gaps of 0.071 to 0.137 meV, a spread of 63% of their mean. With a transition under 1 K, that spread is unsure, and isn't among the values.", "With an eighth of the points on the mesh for the Fermi surface, λ comes out within 1%, and the transition within 0.1 K. The density of states on the mesh for the Fermi surface is 5% below the converged one, so λ is probably about as much too low. The figure that is given for the states at the Fermi level is the converged one, and not the mesh's. The phonons' own mesh wasn't refined. At q = (0.5, 0.5, 0.5) in the reciprocal axes of the cell that is given, where a distortion would double the primitive cell, the phonons are merely interpolated, so an instability there could be missed.", "The remaining notes are on the crystal's structure and ground state.", "Spin–orbit coupling takes the ground state's density of states at the Fermi level from 0.31 to 0.56 per eV per atom. So large a change may come from a sharp peak, and is then unreliable."]}, "run_times": {"this_property": ["PBEsol single point, 2 runs (6 atoms): 4 s (5×5×5 k-mesh) and 7 s (9×9×9 k-mesh) on 4 vCPUs (AMD EPYC).", "PBEsol relaxation (6 atoms, 7×7×7 k-mesh, 5 steps): 8 s on 4 vCPUs (AMD EPYC).", "PBEsol+SOC DFPT electron–phonon coupling with its ground state, Boltzmann resistivity and Eliashberg equations (6 atoms, 432 k-points, 16-point q-mesh, 8,192-point fine k- and q-mesh): 11 h on 60 vCPUs (Intel Xeon).", "Together these used 678 vCPU-hours."]}}